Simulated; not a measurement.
{"formula": "AgMgInSe3", "space_group": "Cm", "property": "surface energy and band edges", "of": {"face": "(2 0 -1)", "terminations": ["half a plane of Mg, with Se at 1.33 Å beneath it as cut", "half a plane of Mg, with Se at 0.49 Å beneath it as cut"]}, "method": {"name": "r²SCAN+rVV10 on a slab", "program": "dft"}, "notes": ["The cut leaves half of one plane on each side, and a face that ends in a whole plane can have very different values.", "The cut breaks 6.7 Mg–Se (2.53 to 2.60 Å) and 3.4 Ag–Se (2.67 Å) bonds per nm², for the two new faces together.", "The slab's two sides differ, so its energy and stress are their means, and any pair of numbers is in the order of the terminations.", "The slab is bare and stoichiometric. A learned potential (PET-OMat) chose its cut.", "The remaining notes are on the crystal's structure and ground state.", "r²SCAN+rVV10 puts Cu's and Ag's filled d levels too high, so such a compound's gap is typically 0.6 to 1.1 eV too narrow, and can close."], "caution": "Some of these results are doubtful; see the notes after them.", "values": {"mean_surface_energy_J_per_m2": null, "ionisation_energy_eV": null, "electron_affinity_eV": null}, "structure": {"cell": {"a": 14.105, "b": 4.231, "c": 6.042, "beta": 115.62}, "sites": [["Ag", "2a", 0, 0, 0], ["Mg", "2a", 0.3367, 0, 0.3397], ["In", "2a", 0.6652, 0, 0.652], ["Se", "2a", 0.1716, 0, 0.9194], ["Se", "2a", 0.4973, 0, 0.2547], ["Se", "2a", 0.8312, 0, 0.5721]], "relaxed_in": "r²SCAN+rVV10", "starting_structure": "a calculated one, made by putting other elements into a structure from the Materials Project or the Crystallography Open Database and relaxing it with the learned potential PET-OMat", "slab": {"atoms": 48, "thickness_A": 21.9, "surface_cell": {"a": 7.34, "b": 8.46, "gamma": 106.8}}}, "ground_state": {"method": "r²SCAN+rVV10", "program": "dft", "energy_above_hull_meV_per_atom": 26, "magnetic_order": "none"}, "notes_on_the_results": {"notes": ["As cut, the slab has an electric field inside, from a polar cut or from charge that passes between its sides, and it wasn't relaxed. Another termination of this face needn't have one. Such a field tilts a slab's levels, and makes its energy depend on its thickness. So its figures are unreliable, and none is given as a value."], "on_the_method": {"known_error": "None applies, since it gives no value."}}, "run_times": {"this_property": ["The learned potential PET-OMat, first guess at the structure, which DFT may not use (6 atoms): 8 s on 4 vCPUs (Intel Xeon).", "The learned potential PET-OMat, screening and relaxations of candidate slabs, 5 runs (at most 128 atoms): from 30 s (1 face) to 3.2 min (15 faces) on 16 vCPUs, summing to 6.1 min.", "r²SCAN+rVV10 relaxation in a fixed cell, 2 runs (8 k-points, cell with vacuum, 6 steps): 45 s (30 atoms) and 99 s (48 atoms) on 16 vCPUs (AMD EPYC).", "r²SCAN+rVV10 single point, 28 runs: from 13 s (6 atoms, 240 k-points) to 6.6 min (72 atoms, 45 k-points, cell with vacuum) on 16 vCPUs (AMD EPYC), summing to 42 min.", "r²SCAN+rVV10 single point, 4 runs (6 atoms): from 21 s to 25 s (both of those: 196 k-points) on 4 vCPUs (AMD EPYC), summing to 93 s.", "r²SCAN+rVV10 single point with band energies (48 atoms, 15 k-points, bands at 17 k-points, cell with vacuum): 3.0 min on 16 vCPUs (AMD EPYC).", "r²SCAN+rVV10 single point with band energies (6 atoms, 135 k-points, bands at 1 k-point): 16 s on 4 vCPUs (AMD EPYC).", "HSE06 single point with band energies (6 atoms, 135 k-points, bands at 1 k-point): 39 s on 16 vCPUs (AMD EPYC).", "HSE06 single point (30 atoms, 6 k-points, cell with vacuum): 14 min on 16 vCPUs (AMD EPYC).", "Together these used 18 vCPU-hours.", "These runs were for 8 cuts of its faces together."]}}